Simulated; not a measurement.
{"material": "P6₃/mmc Sm(0001) on P4/mbm Mo₃B₂(100)", "family": "joints between two conductors", "design": {"substrate": "Mo3B2", "film": "Sm", "fit": 1}, "method": "One abrupt interface between two stoichiometric slabs in vacuum, at 0 K, with the film strained to the substrate. Indices are on the axes of each space group's standard setting. Each crystal was relaxed beforehand in r²SCAN+rVV10 in VASP. The learned potential PET-MAD ranked its faces and endings, and with D3 chose the arrangement, and but for magnetic metals and some other magnets set the film's thinning and inner displacements and each slab's far face, which DFT holds as they are. r²SCAN+rVV10 in our DFT code (PAW, 480 eV, dipole correction) relaxed up to 6 Å on each side of the interface, and the same atoms of each slab alone, for up to three pairs of endings. The values are those of the pair with the highest work of separation less the cost of its two cuts, which is the potential's less what the bare slabs gain in DFT.", "check_against_measurements": {"summary": "The works were compared with published values for 30 pairs. The 6 pairs of solid elements, whose values rest on estimated surface energies, were 0.27 J/m² off (root mean square), but the 24 of a metal on a carbide, nitride or boride, mostly measured as liquid drops and then raised by 28% (the median by which the solid metals' calculated surface energies exceed their liquids' measured surface tensions), were 1.3 J/m² too high on average, and their differences hardly beat predicting none (1.15 against 1.26 J/m²). The work functions of 41 faces, nearly all of elements, were 0.31 eV off, and 0.11 eV too low on average. Works between other compounds, and the distance, are unchecked. About a fifth of the library was added after this comparison: most of its magnets, ordered alloys and semimetals, every crystal of over 24 atoms, and those with Pr, Nd or a noble gas.", "properties": {"work of separation": {"bar": "missed, with an error in a change of 1.18 J/m², against a bar of 0.45 and 1.44 for predicting no change", "least_change_taken_as_resolved": "1.45 J/m²"}, "contact potential": {"bar": "missed, with an error in a change of 0.41 eV, against a bar of 0.30 and 0.82 for predicting no change", "least_change_taken_as_resolved": "0.45 eV"}}}, "known_limit": "Where our DFT code holds a lanthanide's 4f shell in the core, it uses pslibrary's PAW files with an added f projector. That projector was set by agreement with VASP, so a repeat in VASP isn't wholly independent.", "warnings": ["The 4f electrons of Sm are held in the core, as for a trivalent atom, by pslibrary's PAW files with an added f projector that was set by agreement with VASP.", "Nothing tests how far the two crystals would react in time, or whether this interface could be grown. Other faces, endings or oxygen contents can give very different values."], "caution": "Some of these results are doubtful; see the notes after them.", "substrate": {"formula": "Mo3B2", "space_group": "P4/mbm", "lattice_lengths_A": [6.01, 6.01, 3.142], "face": "(100)", "cells_in_the_ending": 1, "outer_planes_before_relaxing": "Mo, B at 0.4 Å, Mo at 1.0 Å, B at 1.7 Å", "on_the_relaxed_bare_face": "each element's outermost atom lies at a depth of 0.0 Å for Mo and 0.3 Å for B", "bare_work_function_eV": 4.56}, "film": {"formula": "Sm", "space_group": "P6_3/mmc", "lattice_lengths_A": [3.631, 3.631, 11.685], "face": "(0001)", "cells_in_the_ending": 1, "outer_planes_before_relaxing": "Sm, Sm at 2.9 Å", "note": "The lattice lengths are the unstrained crystal's, and the bare levels the strained film's.", "bare_work_function_eV": 3.37}, "fit": "10 cells of Sm(0001) on 6 of Mo₃B₂(100), with [1-100] along [001], in 113.3 Å² and 160 atoms; the film is strained by −0.1% and −0.7% in the plane and +0.3% along its normal", "values": {"work_of_separation_J_per_m2": 3.63, "shortest_distance_across_A": 2.65, "contact_potential_eV": -1.19}, "standard_errors": {"work_of_separation_J_per_m2": 0.08, "contact_potential_eV": 0.36, "shortest_distance_across_A": 0.03}, "definitions": {"work_of_separation_J_per_m2": "The energy to part the interface into two relaxed slabs, with the film still strained.", "shortest_distance_across_A": "The shortest distance between an atom of the substrate and one of the film.", "contact_potential_eV": "The film's work function less the substrate's, on the bare faces that join.", "standard_errors": "Rough allowances for tied endings, a field in a slab, charge in r²SCAN's bands or a semimetal's gap on the k-mesh. They aren't statistical, and leave out the method's own error."}, "search": ["the learned potential PET-MAD, with D3's dispersion, relaxed 30 placings of 3 pairs of endings, and has a work of separation of 3.78 J/m² for this one", "Mo₃B₂ ends, before relaxing and in one cell of its face, in Mo, B at 0.4 Å, Mo at 1.0 Å, B at 1.7 Å", "Sm ends, before relaxing and in one cell of its face, in Sm, Sm at 2.9 Å", "the potential has no spin, and was given Y in place of Sm"], "other_endings": ["in the same DFT with Mo₃B₂ ending in Mo, B at 0.7 Å, Mo at 1.0 Å, Mo at 2.0 Å, which ranks 0.08 J/m² behind: contact potential −0.48 eV and work of separation 3.80 J/m², with a bare work function of 3.85 eV for Mo₃B₂ and Sm–B nearest across (its joined cell's furthest atom, of Sm, moved 0.85 Å)", "in the same DFT with Mo₃B₂ ending in B, Mo at 0.4 Å, Mo at 1.3 Å, B at 1.7 Å, which ranks 0.37 J/m² behind: contact potential −1.30 eV and work of separation 3.53 J/m², with a bare work function of 4.67 eV for Mo₃B₂ and Sm–B nearest across (its joined cell's furthest atom, of Sm, moved 0.60 Å)", "another pair of endings ties with the first, in this ranking or in the potential's alone, so its values could have come first"], "bonding": "shortest distance across 2.65 Å (Sm–B, the film's atom first); contacts within 1.17 times their covalent radii and 0.7 Å of both atoms' shortest: Sm–B 12.4 per nm² at 2.65–3.28 Å, Sm–Mo 25.6 per nm² at 2.90–3.65 Å", "structure": {"cell_A": [[6.284, 0.0, 0.0], [0.0, 18.031, 0.0], [0.0, 0.0, 34.56]], "symbols": "Mo B Mo B Mo Mo B Mo B Mo Mo B Mo B Mo Mo B Mo B Mo Mo B Mo B Mo Mo B Mo B Mo Mo B Mo B Mo Mo B Mo B Mo Mo B Mo B Mo Mo B Mo B Mo Mo B Mo B Mo Mo B Mo B Mo Mo B Mo B Mo Mo B Mo B Mo Mo B Mo B Mo Mo B Mo B Mo Mo B Mo B Mo Mo B Mo B Mo Mo B Mo B Mo Mo B Mo B Mo Mo B Mo B Mo Mo B Mo B Mo Mo B Mo B Mo Mo B Mo B Mo Sm Sm Sm Sm Sm Sm Sm Sm Sm Sm Sm Sm Sm Sm Sm Sm Sm Sm Sm Sm Sm Sm Sm Sm Sm Sm Sm Sm Sm Sm Sm Sm Sm Sm Sm Sm Sm Sm Sm Sm", "substrate_atoms": 120, "positions_from_the_learned_potential_A": [[1.57, 0.92, 6.6], [6.28, 5.4, 6.95], [0.0, 3.01, 7.35], [0.0, 0.69, 8.17], [1.57, 4.94, 8.53], [1.57, 1.99, 9.35], [6.28, 3.67, 9.76], [0.0, 18.03, 10.47], [0.0, 2.33, 11.1], [1.57, 4.04, 11.48], [1.57, 1.04, 12.38], [6.28, 5.33, 12.77], [6.28, 3.0, 13.43], [0.0, 0.67, 14.1], [1.57, 5.0, 14.46], [1.57, 1.91, 15.37], [6.28, 3.66, 15.72], [0.0, 18.03, 16.46], [6.27, 2.37, 17.08], [1.56, 4.03, 17.26], [1.57, 6.93, 6.6], [6.28, 11.41, 6.95], [0.0, 9.02, 7.35], [0.0, 6.7, 8.17], [1.57, 10.95, 8.53], [1.57, 8.0, 9.35], [6.28, 9.68, 9.76], [0.0, 6.01, 10.47], [0.0, 8.34, 11.1], [1.57, 10.05, 11.48], [1.57, 7.06, 12.39], [0.0, 11.34, 12.78], [6.28, 9.01, 13.44], [6.28, 6.68, 14.11], [1.57, 11.0, 14.48], [1.56, 7.95, 15.38], [6.28, 9.7, 15.76], [6.28, 6.02, 16.5], [0.01, 8.41, 17.05], [1.63, 10.05, 17.32], [1.57, 12.94, 6.6], [6.28, 17.42, 6.95], [0.0, 15.03, 7.35], [0.0, 12.71, 8.17], [1.57, 16.96, 8.53], [1.57, 14.01, 9.35], [6.28, 15.69, 9.76], [0.0, 12.02, 10.47], [0.0, 14.35, 11.1], [1.57, 16.06, 11.48], [1.57, 13.06, 12.39], [0.0, 17.35, 12.77], [0.0, 15.02, 13.43], [0.01, 12.69, 14.11], [1.58, 17.0, 14.47], [1.59, 13.95, 15.37], [0.01, 15.68, 15.7], [0.01, 12.0, 16.5], [0.01, 14.37, 16.98], [1.51, 16.04, 17.32], [4.71, 0.92, 6.6], [3.14, 5.4, 6.95], [3.14, 3.01, 7.35], [3.14, 0.69, 8.17], [4.71, 4.94, 8.53], [4.71, 1.99, 9.35], [3.14, 3.67, 9.76], [3.14, 18.03, 10.47], [3.14, 2.33, 11.1], [4.71, 4.04, 11.48], [4.71, 1.04, 12.39], [3.14, 5.33, 12.77], [3.14, 3.0, 13.43], [3.14, 0.67, 14.11], [4.71, 4.99, 14.46], [4.71, 1.91, 15.37], [3.13, 3.66, 15.71], [3.15, 18.0, 16.51], [3.13, 2.37, 17.06], [4.69, 4.03, 17.26], [4.71, 6.93, 6.6], [3.14, 11.41, 6.95], [3.14, 9.02, 7.35], [3.14, 6.7, 8.17], [4.71, 10.95, 8.53], [4.71, 8.0, 9.35], [3.14, 9.68, 9.76], [3.14, 6.01, 10.47], [3.14, 8.34, 11.1], [4.71, 10.05, 11.48], [4.71, 7.06, 12.39], [3.14, 11.34, 12.77], [3.14, 9.01, 13.43], [3.14, 6.69, 14.11], [4.72, 11.0, 14.48], [4.72, 7.95, 15.38], [3.14, 9.69, 15.72], [3.13, 6.02, 16.5], [3.14, 8.38, 17.0], [4.66, 10.05, 17.33], [4.71, 12.94, 6.6], [3.14, 17.42, 6.95], [3.14, 15.03, 7.35], [3.14, 12.71, 8.17], [4.71, 16.96, 8.53], [4.71, 14.01, 9.35], [3.14, 15.69, 9.76], [3.14, 12.02, 10.47], [3.14, 14.35, 11.1], [4.71, 16.06, 11.48], [4.72, 13.06, 12.39], [3.14, 17.35, 12.77], [3.14, 15.02, 13.43], [3.15, 12.69, 14.11], [4.71, 17.0, 14.47], [4.71, 13.95, 15.37], [3.14, 15.7, 15.76], [3.15, 12.03, 16.49], [3.16, 14.41, 17.06], [4.79, 16.04, 17.31], [4.71, 5.14, 27.96], [2.62, 5.14, 25.17], [3.74, 6.93, 22.2], [3.04, 4.3, 19.71], [4.71, 8.75, 27.96], [2.62, 8.75, 25.17], [3.22, 10.39, 20.63], [4.72, 7.26, 18.79], [1.57, 6.94, 27.96], [5.76, 6.95, 25.17], [0.48, 8.69, 22.37], [1.58, 7.27, 18.85], [4.71, 12.35, 27.96], [2.62, 12.36, 25.17], [3.59, 14.02, 22.25], [4.78, 13.25, 18.8], [1.57, 10.55, 27.96], [5.76, 10.55, 25.17], [0.46, 12.44, 22.23], [0.01, 10.3, 19.73], [4.71, 15.96, 27.96], [2.62, 15.96, 25.17], [3.61, 17.83, 22.34], [3.2, 16.12, 19.74], [1.57, 14.16, 27.96], [5.76, 14.16, 25.17], [0.17, 16.03, 21.04], [1.59, 13.23, 18.8], [4.71, 1.53, 27.96], [2.62, 1.54, 25.17], [3.77, 3.24, 22.5], [4.73, 1.09, 18.83], [1.57, 17.76, 27.96], [5.76, 17.77, 25.17], [0.59, 1.54, 22.22], [1.58, 1.08, 18.79], [1.57, 3.34, 27.96], [5.76, 3.34, 25.17], [0.63, 5.26, 22.46], [6.18, 4.04, 19.71]], "relaxed_positions_A": [[1.57, 0.92, 6.6], [6.28, 5.4, 6.95], [0.0, 3.01, 7.35], [0.0, 0.69, 8.17], [1.57, 4.94, 8.53], [1.57, 1.99, 9.35], [6.28, 3.67, 9.76], [0.0, 18.03, 10.47], [0.0, 2.33, 11.1], [1.57, 4.04, 11.48], [1.57, 1.05, 12.37], [6.28, 5.33, 12.78], [6.28, 3.0, 13.45], [-0.0, 0.66, 14.1], [1.57, 5.0, 14.47], [1.57, 1.89, 15.37], [6.28, 3.66, 15.73], [0.0, 18.03, 16.49], [6.28, 2.35, 17.08], [1.57, 4.01, 17.27], [1.57, 6.93, 6.6], [6.28, 11.41, 6.95], [0.0, 9.02, 7.35], [0.0, 6.7, 8.17], [1.57, 10.95, 8.53], [1.57, 8.0, 9.35], [6.28, 9.68, 9.76], [0.0, 6.01, 10.47], [0.0, 8.34, 11.1], [1.57, 10.05, 11.48], [1.57, 7.07, 12.37], [0.0, 11.34, 12.78], [6.28, 9.02, 13.45], [6.28, 6.68, 14.11], [1.57, 11.01, 14.49], [1.57, 7.92, 15.37], [6.28, 9.69, 15.76], [6.28, 6.02, 16.51], [0.01, 8.39, 17.03], [1.61, 10.03, 17.33], [1.57, 12.94, 6.6], [6.28, 17.42, 6.95], [0.0, 15.03, 7.35], [0.0, 12.71, 8.17], [1.57, 16.96, 8.53], [1.57, 14.01, 9.35], [6.28, 15.69, 9.76], [0.0, 12.02, 10.47], [0.0, 14.35, 11.1], [1.57, 16.06, 11.48], [1.57, 13.07, 12.37], [0.0, 17.35, 12.77], [0.0, 15.03, 13.43], [0.0, 12.69, 14.11], [1.58, 17.01, 14.48], [1.58, 13.93, 15.37], [0.01, 15.68, 15.7], [0.0, 12.01, 16.53], [0.01, 14.36, 16.98], [1.53, 16.03, 17.31], [4.71, 0.92, 6.6], [3.14, 5.4, 6.95], [3.14, 3.01, 7.35], [3.14, 0.69, 8.17], [4.71, 4.94, 8.53], [4.71, 1.99, 9.35], [3.14, 3.67, 9.76], [3.14, 18.03, 10.47], [3.14, 2.33, 11.1], [4.71, 4.04, 11.48], [4.71, 1.05, 12.37], [3.14, 5.33, 12.78], [3.14, 3.01, 13.43], [3.14, 0.67, 14.11], [4.71, 5.0, 14.47], [4.71, 1.89, 15.37], [3.14, 3.66, 15.7], [3.15, 18.02, 16.53], [3.14, 2.35, 17.03], [4.69, 4.01, 17.26], [4.71, 6.93, 6.6], [3.14, 11.41, 6.95], [3.14, 9.02, 7.35], [3.14, 6.7, 8.17], [4.71, 10.95, 8.53], [4.71, 8.0, 9.35], [3.14, 9.68, 9.76], [3.14, 6.01, 10.47], [3.14, 8.34, 11.1], [4.71, 10.05, 11.48], [4.71, 7.06, 12.37], [3.14, 11.34, 12.78], [3.14, 9.02, 13.44], [3.14, 6.68, 14.12], [4.72, 11.01, 14.49], [4.72, 7.92, 15.38], [3.15, 9.68, 15.73], [3.14, 6.02, 16.53], [3.15, 8.36, 17.02], [4.68, 10.02, 17.34], [4.71, 12.94, 6.6], [3.14, 17.42, 6.95], [3.14, 15.03, 7.35], [3.14, 12.71, 8.17], [4.71, 16.96, 8.53], [4.71, 14.01, 9.35], [3.14, 15.69, 9.76], [3.14, 12.02, 10.47], [3.14, 14.35, 11.1], [4.71, 16.06, 11.48], [4.71, 13.07, 12.37], [3.14, 17.35, 12.77], [3.14, 15.02, 13.44], [3.15, 12.68, 14.11], [4.71, 17.01, 14.48], [4.71, 13.93, 15.37], [3.14, 15.69, 15.75], [3.15, 12.03, 16.53], [3.15, 14.4, 17.04], [4.77, 16.03, 17.3], [4.58, 5.09, 28.03], [2.5, 5.09, 25.24], [3.61, 6.95, 22.36], [3.07, 4.47, 19.78], [4.58, 8.7, 28.03], [2.5, 8.7, 25.24], [3.21, 10.36, 20.59], [4.76, 7.26, 18.89], [1.44, 6.89, 28.03], [5.64, 6.9, 25.24], [0.38, 8.66, 22.38], [1.56, 7.29, 18.92], [4.58, 12.3, 28.03], [2.5, 12.31, 25.24], [3.53, 13.98, 22.34], [4.76, 13.29, 18.86], [1.44, 10.5, 28.03], [5.64, 10.5, 25.24], [0.41, 12.41, 22.35], [-0.01, 10.35, 19.8], [4.58, 15.91, 28.03], [2.5, 15.91, 25.24], [3.56, 17.75, 22.47], [3.25, 16.13, 19.82], [1.44, 14.11, 28.03], [5.64, 14.11, 25.24], [0.25, 15.98, 21.61], [1.57, 13.27, 18.88], [4.58, 1.48, 28.03], [2.5, 1.49, 25.24], [3.62, 3.14, 22.48], [4.7, 1.12, 18.91], [1.44, 17.71, 28.03], [5.64, 17.72, 25.24], [0.47, 1.47, 22.34], [1.6, 1.08, 18.88], [1.44, 3.29, 28.03], [5.64, 3.29, 25.24], [0.47, 5.24, 22.48], [6.22, 3.93, 19.73]], "largest_force_eV_per_A": 0.026}, "notes_on_the_results": {"warnings": ["The joined cell has rearranged, moving an atom of Sm in Sm by 2.7 Å, and another search could end elsewhere."]}, "run_times": ["structure search with the learned potential PET-MAD and D3 (160 atoms): 400 s on 16 vCPUs (AMD EPYC).", "r²SCAN+rVV10 relaxation of a slab in our DFT code, 6 runs (120 to 160 atoms): 133 to 2,072 s each on 16 vCPUs (AMD EPYC).", "r²SCAN+rVV10 single point of a slab in our DFT code, 6 runs (120 to 160 atoms): 38 to 438 s each on 16 vCPUs (AMD EPYC).", "r²SCAN+rVV10 relaxation of a slab in our DFT code (40 atoms): 344 s on 16 vCPUs (AMD EPYC).", "r²SCAN+rVV10 single point of a slab in our DFT code (40 atoms): 168 s on 16 vCPUs (AMD EPYC)."]}